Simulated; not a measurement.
{"formula": "CuTiF6", "space_group": "C2/c", "property": "refractive index and optical absorption", "method": {"name": "r²SCAN by independent particles, moved to HSE06's gap, without excitons, local fields, phonons or spin–orbit coupling", "program": "dft", "known_error": "We have no test on magnets, and in our tests on 54 other crystals with direct gaps over 1.2 eV, it missed the refractive index measured below the gap by 3% on average."}, "notes": ["The onsets share the error of HSE06's gap. In our tests on 44 magnetic insulators of 3d metals, HSE06 missed the measured gap, mostly an edge of absorption, by 0.7 eV on average, and was usually too wide.", "Coordinates of k are in the reciprocal axes of the conventional cell.", "The remaining notes are on the crystal's structure and ground state.", "r²SCAN can choose the wrong magnetic order, or give one to a crystal that really has none."], "caution": "Some of these results are doubtful; see the notes after them.", "values": {"refractive_index_at_long_wavelengths": 1.58, "electronic_permittivity": 2.51, "refractive_index_at_589_nm": 1.6, "refractive_index_at_589_nm_by_polarisation": {"perpendicular to the bc plane": 1.58, "along b": 1.61, "along c": 1.61}, "birefringence_at_long_wavelengths": 0.037, "birefringence_at_589_nm": 0.038, "abbe_number": 52, "onset_of_direct_absorption_at_1_per_μm_eV": 4.69, "onset_above_band_gap_eV": 0.09, "onset_of_direct_absorption_at_10_per_μm_eV": 4.7, "direct_absorption_at_589_nm_per_μm": 0, "efficiency_of_an_ideal_solar_cell_0.5_μm_thick_by_direct_absorption_percent": 0.0}, "structure": {"cell": {"a": 4.962, "b": 8.457, "c": 9.263, "beta": 94.75}, "sites": [["Cu", "4e", 0, 0.3263, 0.25], ["Ti", "4a", 0, 0, 0], ["F", "8f", 0.1273, 0.1626, 0.3814], ["F", "8f", 0.1573, 0.1466, 0.8879], ["F", "8f", 0.1767, 0.484, 0.3759]], "relaxed_in": "r²SCAN", "starting_structure": "a calculated one from the Alexandria database"}, "ground_state": {"method": "r²SCAN", "program": "dft", "energy_above_hull_meV_per_atom": 10, "magnetic_order": "antiferromagnetic", "kind_of_order_is_decided_in_this_method": false}, "notes_on_the_results": {"notes": ["Every transition is moved up by 3.41 eV, which makes the least direct gap 4.69 eV, as in HSE06. The band gap in HSE06 is 4.60 eV, and without phonons nothing is absorbed between the two.", "The transition across r²SCAN's least direct gap, at a point near k = (0.35, 0, 0.38), is forbidden or nearly so: its Kane energy 2|p|²/m is under 0.01 eV. No transition at that point up to 3.0 eV higher has a mean Kane energy of 1 eV. But absorption is strong just above that gap, so the transition across the least direct gap doesn't describe the edge.", "Some polarisation reaches 1 per μm at 4.69 eV, but from 4.91 to 5.49 eV none does, and only at 5.53 eV do they all. The first polarisation lies at 5° from a and the last at 24° from a, 18° apart. In between, the strongest absorption falls back to 0.00 per μm, at 5.04 eV.", "Up to 12 eV, the mean ε₂, smoothed by 0.1 eV, has 5 peaks, of which the lowest in energy and the most prominent are 0.16 at 5.6 eV, 0.91 at 6.5 eV, 1.6 at 8.1 eV and 4.6 at 9.5 eV.", "The shift exceeds the gap that it corrects, so the strength of the absorption near the edge is uncertain. Where that absorption is strong, the index is uncertain too, even at long wavelengths. In a magnet one shift for all transitions is crude, and those within an ion's own shell, which colour many such crystals, are missing.", "A weaker band lies below the main absorption, and the onset at 1 per μm may be either's.", "The remaining notes are on the crystal's structure and ground state.", "The crystal's relaxation began in space group P-31c with 16 atoms in the primitive cell, and didn't keep that symmetry.", "The crystal lies 10 meV per atom above another structure of this formula, one from the Materials Project in space group P-1.", "Against the structure on which the magnetic orders were first compared, the lowest one's relaxation strains the crystal by up to 5.2% and shifts atoms by up to 0.11 Å.", "Without a U, the gap in r²SCAN of a compound with moments on an open d shell can be several times too narrow."]}, "run_times": {"this_property": ["HSE06 single point with band energies (16 atoms, 45 k-points, bands at 6 k-points, spin-polarised): 61 s on 16 vCPUs (AMD EPYC).", "r²SCAN single point with independent-particle optics (16 atoms, 192 k-points, 48-point k-mesh for the optics, 128 bands, k·p interpolation between the k-points, spin-polarised): 43 s on 16 vCPUs (AMD EPYC).", "r²SCAN single point with independent-particle optics (16 atoms, 192 k-points, 1 k-point for the optics, 31 empty bands, spin-polarised): 48 s on 16 vCPUs (AMD EPYC).", "Together these used 41 vCPU-minutes."]}}